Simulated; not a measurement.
{"stack": "Al-doped HfO₂/SiO₂ on Si(001)", "model": "The clean cell has 290 atoms and is 10.9 × 10.9 Å in the plane. It repeats 16 Å of Si, 6 Å of amorphous SiO₂, 11 Å of amorphous HfO₂ and 5 Å of amorphous SiO₂, with no vacuum. The cell is a periodic stack of 16 Å of Si(001), at its own r²SCAN lattice in the plane, and 11 Å of amorphous HfO₂, of about 9.2 g/cm³, with 6 Å of amorphous SiO₂ between them on each side. Two Al atoms (1.7×10¹⁴ cm⁻²) lie at each interface of the SiO₂ with the HfO₂, as a dipole layer. The channel's two faces have 24 Si–O and 4 Si–H bonds, and 2 Si–Si between their own atoms. The film has just enough oxygen to close every shell. The learned potentials NEP89 and PET-MAD melted the film and cooled it over about 160 ps, with restraints that kept the faces' chosen bonds, the layers and a small dipole, and kept it from crystallising. It was chosen from several such quenches for a clean gap and a weak field in the channel, in r²SCAN. r²SCAN made and undid 24 defects in it, to let it settle, and relaxed its atoms and its period. A real interface has many local structures, and this is only one model.", "method": "Plane-wave PAW DFT, with waves that fade out about a cutoff of 510 eV and end at 561, the one k-point (¼, ¼, ¼) and 0.01 eV of Gaussian smearing. The meta-GGA r²SCAN and the screened hybrid HSE06 each relaxed all the atoms, at a fixed lattice. A layer's band edges are calculated apart, in the same functional on a k-mesh, and lined up by the potential at its inner atoms. They are the bulk material's, and lack a thin layer's confinement, though a monolayer's are those of the lone sheet. A crystal's have r²SCAN's shift from spin–orbit coupling, which nothing else has, and a glass's lie in the tails of its bands. The edges of Si are its own crystal's, unstrained, over the whole zone and with r²SCAN's shift from spin–orbit coupling. The edges of amorphous SiO₂ are the mean highest filled and lowest empty levels of 6 bulk cells of about 110 atoms, less any on an atom that lacks a bond. They lie in its bands' tails, lack spin–orbit coupling, and in HSE06 scatter by 0.03 and 0.02 eV. Learned potentials quenched those cells, which were picked from more for a low energy and a wide gap, and DFT relaxed them. The edges of amorphous HfO₂ are the mean highest filled and lowest empty levels of 6 bulk cells of about 110 atoms. They lie in its bands' tails, lack spin–orbit coupling, and in HSE06 scatter by 0.10 and 0.05 eV. Learned potentials quenched those cells, which were picked from more for a low energy and a wide gap, and DFT relaxed them.", "known_errors": "Against 36 measured valence offsets at insulators, HSE06 was 0.73 eV off on average (36% of their size), mostly too low. That missed our marks, but beat predicting no change between like cases. Against 21 measured barriers for electrons, counted from either edge of the channel, HSE06 was 0.62 eV off on average (19% of their size). That missed our marks, but beat predicting no change between like cases. Laboratories differ by over 1 eV on several of these pairs, and many samples have an interlayer that these stacks lack. So small an interface with a glass has a dipole of its own: over the unstrained models of SiO₂ on Si(001), HSE06's barrier for holes runs from 3.4 to 4.1 eV, a range of 18%. G₀W₀'s edges aren't shown to be better than the hybrids'. It has no vertex terms or vibrations, its gap of Si is 1.41 eV, or 26% over the 1.12 measured at room temperature, and a start from r²SCAN made seven crystals' gaps 6 to 15% narrower.", "band_offsets": [{"at": "interface 1, the upper (001) face of Si under SiO₂", "from": "Si", "into": "amorphous SiO₂", "barrier for holes, eV": {"HSE06": 3.61, "HISS": 4.11, "TASK": 3.37, "r²SCAN": 3.07}, "barrier for electrons, eV": {"HSE06": 2.73, "HISS": 3.02, "TASK": 4.12, "r²SCAN": 2.53}}, {"at": "interface 2, the first interface of SiO₂ with HfO₂", "from": "amorphous SiO₂", "into": "amorphous HfO₂", "barrier for holes, eV": {"HSE06": -0.26, "HISS": -0.34, "TASK": -0.27, "r²SCAN": -0.3}, "barrier for electrons, eV": {"HSE06": -1.66, "HISS": -1.85, "TASK": -2.91, "r²SCAN": -1.62}}, {"at": "interface 3, the second interface of SiO₂ with HfO₂", "from": "amorphous SiO₂", "into": "amorphous HfO₂", "barrier for holes, eV": {"HSE06": -0.45, "HISS": -0.58, "TASK": -0.48, "r²SCAN": -0.41}, "barrier for electrons, eV": {"HSE06": -1.46, "HISS": -1.6, "TASK": -2.7, "r²SCAN": -1.51}}, {"at": "interface 4, the lower (001) face of Si under SiO₂", "from": "Si", "into": "amorphous SiO₂", "barrier for holes, eV": {"HSE06": 3.81, "HISS": 4.32, "TASK": 3.6, "r²SCAN": 3.19}, "barrier for electrons, eV": {"HSE06": 2.54, "HISS": 2.81, "TASK": 3.89, "r²SCAN": 2.42}}], "layers": [{"material": "Si", "heights_angstrom": [0.0, 15.8], "bulk_gap_eV": {"HSE06": 1.13, "HISS": 1.41, "TASK": 1.0, "r²SCAN": 0.76}, "the edges' shifts by G₀W₀ from HSE06, in the bulk crystal, eV": {"valence": -0.55, "conduction": -0.27}, "HSE06's slope of an electron's energy along z, eV/nm, by a fit that is drawn towards zero where the sites scatter": 0.11}, {"material": "amorphous SiO₂", "heights_angstrom": [15.8, 21.9], "bulk_gap_eV": {"HSE06": 7.47, "HISS": 8.54, "TASK": 8.5, "r²SCAN": 6.36}, "HSE06's slope of an electron's energy along z, eV/nm, by a fit that is drawn towards zero where the sites scatter": -0.03}, {"material": "amorphous HfO₂", "heights_angstrom": [21.9, 32.8], "bulk_gap_eV": {"HSE06": 5.55, "HISS": 6.36, "TASK": 5.32, "r²SCAN": 4.44}, "HSE06's slope of an electron's energy along z, eV/nm, by a fit that is drawn towards zero where the sites scatter": -0.32}, {"material": "amorphous SiO₂", "heights_angstrom": [32.8, 38.3], "bulk_gap_eV": {"HSE06": 7.47, "HISS": 8.54, "TASK": 8.5, "r²SCAN": 6.36}, "HSE06's slope of an electron's energy along z, eV/nm, by a fit that is drawn towards zero where the sites scatter": 0.37}], "this_cell's_own_gap_at_its_k_point_eV": {"HSE06": 1.6, "HISS": 1.9, "TASK": 1.47, "r²SCAN": 1.2}, "structure_in_HSE06": {"lattice_angstrom": [[10.888, 0.0, 0.0], [0.0, 10.888, 0.0], [1.059, -0.786, 38.275]], "symbols": ["Si", "Si", "Si", "Si", "Si", "Si", "Si", "Si", "Si", "Si", "Si", "Si", "Si", "Si", "Si", "Si", "Si", "Si", "Si", "Si", "Si", "Si", "Si", "Si", "Si", "Si", "Si", "Si", "Si", "Si", "Si", "Si", "Si", "Si", "Si", "Si", "Si", "Si", "Si", "Si", "Si", "Si", "Si", "Si", "Si", "Si", "Si", "Si", "Si", "Si", "Si", "Si", "Si", "Si", "Si", "Si", "Si", "Si", "Si", "Si", "Si", "Si", "Si", "Si", "Si", "Si", "Si", "Si", "Si", "Si", "Si", "Si", "Si", "Si", "Si", "Si", "Si", "Si", "Si", "Si", "Si", "Si", "Si", "Si", "Si", "Si", "Si", "Si", "Si", "Si", "Si", "Si", "Si", "Si", "Si", "Si", "O", "O", "O", "O", "H", "O", "O", "O", "O", "O", "H", "O", "O", "O", "O", "O", "O", "H", "O", "H", "O", "O", "O", "Si", "O", "Si", "Hf", "O", "Si", "Hf", "O", "O", "O", "O", "O", "O", "Hf", "O", "Hf", "Si", "O", "Si", "O", "O", "O", "Si", "Si", "Si", "Si", "Si", "Si", "O", "Hf", "O", "Hf", "O", "O", "O", "Hf", "O", "Si", "O", "O", "O", "O", "Si", "O", "O", "O", "Al", "O", "O", "O", "O", "O", "O", "Hf", "O", "O", "O", "O", "O", "O", "O", "O", "O", "Si", "O", "O", "O", "O", "Hf", "Si", "O", "O", "Hf", "O", "O", "O", "O", "Hf", "Al", "O", "Hf", "O", "O", "O", "Hf", "O", "Hf", "O", "O", "O", "O", "Si", "O", "Hf", "Hf", "O", "O", "O", "Hf", "O", "Hf", "O", "O", "Hf", "Hf", "O", "O", "Si", "O", "Hf", "O", "O", "Hf", "Si", "O", "O", "Si", "O", "Hf", "Al", "O", "Si", "Si", "O", "O", "O", "O", "O", "O", "Al", "Hf", "O", "O", "O", "O", "O", "O", "Si", "O", "O", "Hf", "Hf", "O", "Si", "O", "O", "Si", "O", "Hf", "O", "Hf", "Hf", "O", "Hf", "Si", "O", "O", "O", "Si", "O", "O", "O", "O", "O", "O", "O", "O", "O", "O", "O", "O"], "positions_angstrom": [[1.98, 1.55, 0.41], [4.12, 3.85, 0.67], [1.24, 6.49, 0.54], [4.83, 9.93, 0.66], [6.47, 0.76, 0.58], [9.97, 4.24, 0.48], [7.27, 6.92, 0.57], [9.41, 9.19, 0.29], [0.25, 2.6, 1.68], [3.01, -0.04, 1.8], [0.12, 8.13, 1.75], [2.89, 5.42, 1.85], [5.66, 2.58, 1.86], [8.34, -0.12, 1.7], [5.7, 8.12, 1.84], [8.43, 5.36, 1.85], [1.55, 3.97, 3.16], [4.28, 1.3, 3.26], [1.57, 9.47, 3.06], [4.29, 6.78, 3.15], [7.03, 3.99, 3.14], [9.73, 1.27, 3.04], [7.07, 9.43, 3.22], [9.73, 6.77, 3.21], [0.21, -0.06, 4.44], [2.91, 2.67, 4.56], [0.21, 5.37, 4.51], [2.91, 8.13, 4.48], [5.67, -0.09, 4.54], [8.41, 2.63, 4.47], [5.66, 5.38, 4.48], [8.39, 8.09, 4.59], [1.54, 1.28, 5.86], [4.3, 4.04, 5.86], [1.58, 6.74, 5.84], [4.28, 9.46, 5.88], [7.04, 1.3, 5.85], [9.73, 4.01, 5.86], [7.0, 6.72, 5.89], [9.77, 9.48, 5.85], [0.2, 2.66, 7.22], [2.92, -0.06, 7.23], [0.22, 8.1, 7.2], [2.95, 5.4, 7.2], [5.66, 2.67, 7.2], [8.39, -0.06, 7.2], [5.63, 8.09, 7.23], [8.37, 5.36, 7.23], [1.59, 4.04, 8.55], [4.3, 1.31, 8.57], [1.55, 9.45, 8.57], [4.28, 6.74, 8.59], [7.0, 4.01, 8.58], [9.72, 1.29, 8.57], [7.02, 9.49, 8.55], [9.74, 6.75, 8.58], [0.18, -0.08, 9.93], [2.93, 2.68, 9.92], [0.24, 5.4, 9.91], [2.91, 8.11, 9.92], [5.67, -0.04, 9.92], [8.35, 2.63, 9.92], [5.64, 5.38, 9.93], [8.36, 8.13, 9.92], [1.56, 1.29, 11.24], [4.29, 4.02, 11.31], [1.57, 6.77, 11.32], [4.28, 9.48, 11.23], [7.02, 1.3, 11.34], [9.75, 4.0, 11.2], [6.99, 6.78, 11.26], [9.69, 9.49, 11.33], [0.17, 2.61, 12.58], [2.95, -0.04, 12.57], [0.18, 8.14, 12.66], [2.96, 5.41, 12.66], [5.66, 2.68, 12.68], [8.35, -0.06, 12.76], [5.59, 8.13, 12.62], [8.42, 5.4, 12.49], [1.55, 4.0, 13.87], [4.29, 1.28, 14.0], [1.58, 9.52, 13.95], [4.3, 6.76, 14.09], [7.05, 4.14, 13.9], [9.73, 1.33, 14.11], [6.9, 9.45, 14.06], [9.69, 6.74, 13.95], [0.58, 0.26, 15.32], [2.74, 2.52, 15.22], [0.0, 5.13, 15.17], [3.03, 8.32, 15.33], [5.26, -0.35, 15.41], [8.58, 3.04, 15.27], [6.22, 5.91, 15.2], [7.88, 7.63, 15.14], [1.64, 1.42, 15.75], [-1.13, 4.08, 15.72], [4.15, 9.41, 15.82], [0.26, -0.44, 16.77], [3.35, 3.18, 16.4], [0.81, 5.64, 16.48], [2.26, 7.79, 16.68], [5.68, 0.28, 16.85], [7.79, 2.68, 16.66], [6.12, 5.43, 16.77], [8.23, 7.95, 16.54], [4.05, 2.01, 38.43], [1.26, 4.56, 38.27], [9.38, 7.23, 38.27], [2.93, 0.24, 37.12], [5.86, 3.63, 37.59], [2.81, 6.49, 37.5], [5.6, 8.83, 37.52], [7.85, 0.22, 37.26], [10.37, 2.91, 37.54], [7.76, 5.42, 37.49], [10.86, 8.88, 37.03], [13.57, 11.25, 24.67], [2.24, 3.1, 21.14], [8.28, 7.58, 18.97], [7.55, 4.1, 20.21], [8.06, -8.68, 27.2], [-8.88, 3.19, 24.68], [5.99, 0.11, 18.43], [19.62, 9.25, 28.05], [14.42, -2.91, 33.38], [1.63, 8.62, 34.99], [4.29, 17.09, 25.92], [17.34, 17.17, 30.45], [-1.95, -3.59, 22.64], [12.5, 1.44, 26.86], [2.98, 10.63, 26.73], [2.26, 14.74, 19.71], [2.56, 6.0, 33.27], [7.09, 0.51, 35.86], [-10.12, 6.53, 29.61], [2.91, 5.3, 19.37], [21.51, 5.43, 22.53], [10.38, 14.65, 24.6], [1.43, 9.28, 27.12], [3.91, -4.27, 36.34], [6.2, 15.43, 33.77], [3.89, 0.62, 35.86], [-1.14, 8.23, 18.95], [6.38, 4.95, 36.84], [-2.61, 0.46, 21.85], [-3.96, 8.88, 24.07], [-10.76, 8.12, 26.03], [1.97, -6.07, 31.47], [25.62, 13.04, 24.78], [11.5, 21.3, 21.85], [3.5, 10.42, 34.69], [11.84, 4.23, 27.15], [-0.48, 5.62, 28.01], [-11.5, 33.25, 24.68], [3.95, 2.46, 33.73], [11.42, 13.13, 34.66], [18.41, 3.37, 25.38], [14.93, -2.69, 35.96], [-2.74, 15.7, 23.28], [-1.82, -5.21, 22.24], [-4.33, -10.61, 31.85], [12.76, 9.43, 30.14], [-2.94, 2.78, 29.44], [12.11, 13.07, 31.93], [11.54, 0.42, 19.35], [13.66, 3.35, 29.12], [20.99, 30.92, 32.24], [3.57, 5.92, 20.72], [5.42, 22.67, 29.51], [9.48, 17.49, 32.04], [-0.03, -2.31, 22.22], [-9.02, 5.77, 24.28], [5.13, -7.06, 24.34], [6.35, 4.64, 19.3], [6.91, 25.03, 21.44], [18.39, 2.04, 35.45], [5.05, -13.13, 30.49], [13.98, 22.5, 28.62], [7.19, 1.15, 18.71], [5.12, 1.36, 33.51], [19.2, 2.71, 34.23], [9.28, -1.62, 26.03], [-1.97, 11.04, 31.16], [7.29, -7.45, 33.17], [6.28, 6.03, 33.23], [2.88, 9.34, 23.66], [5.58, 5.59, 18.27], [31.79, 18.54, 27.89], [2.77, 2.46, 32.66], [15.72, 11.61, 21.4], [-9.01, 18.8, 22.2], [9.43, 3.84, 34.59], [-2.08, 9.86, 22.51], [6.1, 5.8, 27.92], [0.32, 12.97, 25.46], [0.82, -6.44, 23.57], [-0.81, 2.19, 27.19], [-2.16, 5.04, 25.25], [14.83, 20.09, 25.43], [4.03, 16.03, 18.23], [-21.02, -2.11, 24.24], [5.7, 4.69, 26.16], [8.91, 5.73, 29.77], [3.6, 4.98, 30.23], [-7.07, 10.18, 22.21], [18.83, 11.21, 28.36], [6.62, 15.46, 35.32], [21.32, 8.08, 20.4], [11.13, 11.65, 20.88], [7.62, -0.48, 34.69], [2.96, 17.22, 22.52], [-7.04, -0.61, 29.94], [9.69, 12.31, 17.82], [16.57, 9.44, 33.26], [5.21, 3.85, 29.83], [13.35, 5.16, 26.08], [3.51, 2.09, 35.26], [7.97, -0.9, 32.77], [15.59, -6.99, 33.55], [-2.79, 12.22, 23.23], [0.06, 10.45, 30.78], [5.6, 7.64, 28.74], [-6.44, -20.54, 26.48], [1.07, 26.68, 34.23], [5.15, -10.91, 32.69], [1.77, 6.3, 18.83], [11.87, 2.57, 28.52], [10.82, -6.84, 29.48], [-0.67, -0.9, 29.08], [0.04, 5.32, 31.05], [3.22, 8.83, 34.73], [0.84, -9.4, 30.32], [6.82, 0.21, 21.32], [10.5, 0.08, 18.14], [6.74, 8.18, 21.04], [4.43, 24.11, 28.34], [18.48, 19.37, 22.49], [10.67, -0.37, 34.99], [10.38, 7.68, 32.91], [11.02, 8.98, 35.44], [1.52, -4.14, 27.02], [-1.72, 23.19, 33.63], [3.48, 16.73, 35.02], [17.14, 30.21, 27.02], [25.63, 3.71, 26.63], [17.41, 9.51, 18.71], [18.97, -3.82, 30.74], [7.4, 1.02, 30.1], [14.71, -1.85, 28.24], [-3.25, 19.1, 29.34], [-12.26, -1.08, 18.67], [2.07, 4.29, 22.27], [4.04, -4.78, 31.83], [-3.4, -13.56, 32.0], [1.18, 6.87, 17.44], [10.17, -4.62, 25.8], [8.53, 3.28, 19.22], [16.33, 7.59, 32.27], [6.78, 2.95, 23.4], [-14.2, -10.09, 25.9], [0.07, 3.7, 34.05], [-0.19, 7.64, 17.8], [19.37, 16.2, 20.8], [17.69, -2.78, 19.43], [22.71, -8.74, 21.34], [5.53, 29.62, 25.24], [15.05, 7.56, 23.51], [8.52, 10.6, 24.68], [28.87, -17.12, 29.2], [14.49, 6.57, 29.03], [2.03, 7.94, 28.66], [10.69, 0.93, 34.06], [11.47, -10.24, 32.65], [6.92, 6.12, 25.3], [21.77, 14.33, 32.38], [19.17, 13.03, 18.1], [8.66, 15.49, 27.36], [3.82, -0.11, 31.83], [14.44, -8.63, 21.44], [21.0, 7.96, 34.5], [5.32, -15.63, 36.96], [-1.39, 11.87, 20.95], [5.28, 12.43, 23.4], [4.78, 11.35, 19.43], [-4.64, 14.09, 27.6], [-5.41, 11.35, 36.17], [5.71, 17.98, 18.82], [0.93, 7.03, 32.54]]}, "run_times": ["r²SCAN relaxation (290 atoms): 184 s on 16 vCPUs (AMD EPYC).", "r²SCAN single point with a search for lower states in the DFT code (290 atoms): 177 s on 32 vCPUs (AMD EPYC).", "HSE06 relaxation (290 atoms): 755 s on 32 vCPUs (AMD EPYC).", "HSE06 single point with a search for lower states in the DFT code (290 atoms): 77 s on one H200.", "HISS single point with a search for lower states in the DFT code (290 atoms): 97 s on one H200.", "TASK single point with a search for lower states in the DFT code (290 atoms): 187 s on 32 vCPUs (AMD EPYC)."]}